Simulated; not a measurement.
{"material": "amorphous SiO₂/largely crystalline HfO₂ with an oxide layer of 50% Ge and 50% V, at 3.6×10¹⁴ cations/cm²", "family": "thinner and thicker dipole layers between amorphous silica and largely crystalline hafnia", "design": {"dopant": "V", "codopant": "Ge", "share": 50, "cations": 4}, "added_cations_1e14_per_cm2": {"Ge": 1.81, "V": 1.81}, "method": "Learned potentials made this structure. NEP89 quenched the two films, and PET-MAD relaxed them, and then, with every mass set to 25 u, melted the middle of the stack at 5000 K, held it at 3200 K for 4.5 ps, cooled it to 1400 K in 9 ps and then to 100 K, and relaxed it. r²SCAN at 500 eV (PAW, Γ point, dipole correction) then relaxed it for up to 12 steps, towards 0.12 eV/Å. Atoms tagged 0 stayed where the potentials put them, and those tagged 2 moved as one body. The undoped stacks' and crystalline oxides' values were calculated beforehand in the DFT code, with the same PAW files. A threshold shift is the vacuum step of a blank, which is the same stack with a layer of HfO₂, less this stack's. The blank's layer has as many cations as this one. What HSE06 adds to the blank is taken from a blank with eight. No cell was tested for whether bonds still join the silica to the hafnia.", "check_against_measurements": "At this dose the method failed its check. With La, Al and Y, mean shifts from the blank were 0.165 V off, where predicting no shift gives 0.166, though the three came out in the measured order. From the stack with no layer, which wasn't the check's zero, they were 0.05 V off. The measured values were interpolated or scaled from other doses, and the other elements and quantities are unchecked at this one. No measured shift was compared for Ge. No measured shift was compared for V.", "limits": "There is no silicon channel, gate metal or fixed charge, and the layer was put at the interface by hand. The potentials have no explicit long-range electrostatics. PET-MAD's energies favour large dipoles more than r²SCAN's do, so it probably exaggerates differences between layers. The slab's free faces can set its gap. The melt's height is fixed by an assumed volume for each oxide, which the added thickness mostly repeats.", "note": "This is one small glass. Its step scatters from glass to glass by 0.6 to 1.2 V, depending on the layer, so only the mean of many is a prediction. A state's shares are as the DFT code divides it among the atoms, and another division would give other shares.", "zero_of_the_shifts": "The blank only adds HfO₂ to HfO₂, which should shift nothing, yet its vacuum step lies 0.21 ± 0.05 V from that of the stack with no layer, for an unknown cause. So the zero of these shifts is unsure by about that much, and those from the blank were mostly more negative than the measured ones. This layer's mean shift is negative from the blank and positive from the stack with no layer, so the calculation doesn't show which way it moves a threshold.", "threshold_shift_of_all_cells_V": {"mean": -0.14, "standard_error": 0.072, "cells": 121, "mean_from_the_stack_with_no_layer": 0.063}, "r2SCAN": {"vacuum_step_hafnia_less_silica_eV": -2.138, "slab_gap_eV": 2.622, "highest_filled_state_shares": {"O": 0.96, "Si": 0.03, "Hf": 0.01, "V": 0.0, "Ge": 0.0}, "lowest_empty_state_shares": {"O": 0.27, "Si": 0.0, "Hf": 0.04, "V": 0.68, "Ge": 0.0}, "threshold_shift_V": 0.269, "largest_force_left_eV_per_angstrom": 0.103, "dopants": {"Ge": {"effective_coordination_number": 4.37, "oxygen_bond_angstrom": 1.796, "share_of_its_oxygens_on_Si": 0.0, "share_of_its_oxygens_on_Hf": 1.0}, "V": {"effective_coordination_number": 3.88, "oxygen_bond_angstrom": 1.756, "share_of_its_oxygens_on_Si": 0.0, "share_of_its_oxygens_on_Hf": 1.0}}, "Si_O_Si_bridges": 46, "oxygens_on_one_Si": 4, "O_O_bonds": 0}, "structure_from_the_learned_potentials": {"cell_angstrom": [10.5, 10.5, 28.0], "elements": "O O O O Si O O Si Si Si O O Si O O O O Si Si O O O O O Si Si O Si O O O O O Si Si Si O Si Si Si Si O O O O O O Si O O O O O O O O O O Si Si Si O O Si O O Si O O O Si O O O Hf O O Hf O O O Hf O O Hf O Hf Hf O O O O Hf Hf Hf O O O Hf Hf O O O O O O O Hf Hf Hf Hf O O Hf Hf O O O O Hf O O Hf Hf O Hf O Hf O O O Hf O O O O O O Hf O O O O O O O O O O O O V Ge O O V Ge", "tags": "0100101111100111011011101001101010000000011100100110101000010000011011102121121212222122211211122112222222111111122211111211211212121212222212111111111111111", "positions_angstrom": [[6.782, 2.084, 7.376], [9.762, 9.795, 12.318], [2.41, 1.189, 8.173], [6.141, 0.869, 5.136], [1.006, 7.046, 11.058], [6.708, 7.78, 6.405], [5.232, 7.486, 11.778], [0.914, 2.454, 11.136], [8.818, 7.314, 9.758], [9.303, 0.785, 11.854], [2.255, 3.134, 11.756], [4.824, 8.987, 5.257], [7.979, 6.825, 6.823], [7.882, 10.116, 17.935], [4.664, 6.148, 9.736], [10.371, 7.829, 10.098], [10.348, 5.186, 8.058], [2.499, 0.357, 9.562], [6.534, 8.463, 11.833], [9.706, 1.882, 7.779], [1.385, 1.069, 10.454], [7.966, 1.134, 12.684], [8.894, 5.686, 10.075], [5.014, 4.557, 7.573], [5.244, 0.809, 10.976], [10.426, 5.354, 6.443], [1.465, 5.712, 5.991], [10.272, 4.882, 9.644], [2.154, 9.326, 9.189], [2.702, 5.34, 8.269], [0.03, 3.34, 10.07], [10.083, 3.88, 5.886], [10.382, 1.95, 12.273], [9.359, 0.531, 8.613], [7.016, 2.098, 5.763], [4.957, 0.007, 5.865], [5.346, 5.989, 5.315], [6.513, 0.741, 8.233], [1.21, 9.049, 7.897], [5.143, 7.518, 5.924], [9.977, 2.309, 6.232], [5.975, 10.015, 11.658], [10.024, 8.468, 14.671], [2.227, 6.791, 15.589], [9.336, 6.486, 5.947], [7.905, 10.429, 8.252], [3.86, 0.271, 10.368], [2.366, 6.455, 7.142], [0.948, 1.643, 5.897], [7.241, 4.669, 17.123], [6.145, 1.246, 9.713], [7.331, 5.355, 7.012], [1.64, 9.296, 13.35], [8.602, 1.874, 5.423], [3.975, 3.576, 9.794], [1.222, 7.476, 7.687], [6.362, 3.542, 5.363], [3.753, 7.246, 6.788], [2.174, 0.802, 6.577], [4.116, 6.478, 11.237], [5.979, 4.816, 6.293], [10.334, 9.829, 8.172], [5.356, 10.391, 7.462], [4.13, 4.898, 8.89], [1.809, 9.721, 6.549], [2.644, 7.228, 11.235], [3.815, 3.457, 11.414], [3.577, 0.885, 5.757], [9.214, 0.783, 10.222], [4.105, 4.981, 11.985], [0.127, 8.768, 13.188], [8.545, 7.534, 8.143], [7.706, 5.706, 21.037], [7.74, 7.655, 16.789], [2.454, 6.825, 21.334], [2.569, 7.122, 18.803], [2.516, 4.359, 19.166], [9.456, 1.574, 21.335], [0.5, 6.894, 17.364], [7.704, 8.232, 20.845], [6.073, 1.814, 19.261], [4.204, 4.242, 22.434], [4.196, 2.985, 20.851], [5.954, 8.198, 22.797], [2.454, 1.577, 21.335], [7.656, 8.036, 10.678], [5.956, 6.824, 21.329], [4.203, 9.491, 22.432], [2.457, 5.391, 22.864], [4.915, 7.886, 16.959], [5.483, 4.292, 18.86], [0.701, 8.232, 20.848], [7.632, 8.307, 18.775], [2.686, 8.648, 14.844], [2.729, 0.873, 17.488], [5.957, 5.39, 22.857], [0.702, 2.983, 20.853], [4.492, 8.639, 14.263], [7.598, 1.397, 14.605], [5.955, 1.574, 21.334], [9.455, 2.947, 22.805], [2.452, 8.199, 22.803], [5.954, 0.138, 22.86], [2.455, 0.14, 22.861], [4.204, 0.46, 21.041], [7.704, 2.982, 20.849], [3.789, 5.326, 17.07], [9.541, 7.208, 16.049], [7.635, 3.298, 18.67], [0.627, 3.29, 18.719], [4.261, 8.718, 18.681], [6.024, 6.997, 19.129], [6.146, 6.098, 15.326], [0.704, 9.487, 22.432], [7.705, 9.487, 22.43], [9.455, 0.137, 22.862], [7.122, 3.355, 14.576], [5.993, 9.568, 19.271], [7.422, 1.873, 17.17], [9.512, 0.77, 17.271], [4.681, 0.093, 17.506], [7.705, 0.457, 21.043], [5.612, 5.934, 17.399], [6.211, 8.384, 15.084], [9.454, 8.196, 22.8], [0.809, 8.332, 18.746], [1.273, 4.518, 16.971], [7.706, 4.24, 22.43], [3.83, 2.664, 17.399], [9.453, 5.39, 22.859], [2.407, 10.148, 15.99], [0.705, 4.239, 22.436], [2.552, 1.88, 19.313], [5.953, 2.95, 22.802], [8.979, 5.598, 15.1], [0.705, 0.456, 21.042], [0.706, 5.704, 21.043], [2.453, 2.949, 22.807], [9.456, 6.823, 21.33], [4.196, 8.234, 20.848], [9.403, 1.792, 19.133], [4.203, 5.708, 21.042], [9.418, 7.498, 19.259], [9.335, 1.13, 15.359], [10.341, 9.484, 17.48], [9.421, 4.252, 18.663], [0.832, 1.792, 17.349], [0.967, 5.539, 10.519], [2.458, 9.702, 18.718], [7.136, 8.266, 13.324], [6.654, 10.296, 15.331], [3.9, 3.413, 18.925], [7.422, 4.85, 15.33], [0.314, 7.295, 12.504], [4.817, 2.189, 11.828], [2.158, 5.917, 17.084], [6.321, 0.533, 18.069]]}, "structure_after_r2SCAN": {"cell_angstrom": [10.5, 10.5, 28.0], "elements": "O O O O Si O O Si Si Si O O Si O O O O Si Si O O O O O Si Si O Si O O O O O Si Si Si O Si Si Si Si O O O O O O Si O O O O O O O O O O Si Si Si O O Si O O Si O O O Si O O O Hf O O Hf O O O Hf O O Hf O Hf Hf O O O O Hf Hf Hf O O O Hf Hf O O O O O O O Hf Hf Hf Hf O O Hf Hf O O O O Hf O O Hf Hf O Hf O Hf O O O Hf O O O O O O Hf O O O O O O O O O O O O V Ge O O V Ge", "tags": "0100101111100111011011101001101010000000011100100110101000010000011011102121121212222122211211122112222222111111122211111211211212121212222212111111111111111", "positions_angstrom": [[6.782, 2.084, 7.376], [9.734, 9.945, 12.322], [2.41, 1.189, 8.173], [6.141, 0.869, 5.136], [1.063, 7.141, 11.052], [6.708, 7.78, 6.405], [5.301, 7.497, 11.822], [0.963, 2.508, 11.127], [8.835, 7.335, 9.753], [9.301, 0.93, 11.826], [2.297, 3.166, 11.78], [4.824, 8.987, 5.257], [7.979, 6.825, 6.823], [8.231, 10.776, 17.891], [4.696, 6.148, 9.73], [10.379, 7.867, 10.104], [10.348, 5.186, 8.058], [2.496, 0.372, 9.567], [6.577, 8.53, 11.806], [9.706, 1.882, 7.779], [1.393, 1.104, 10.459], [7.975, 1.382, 12.636], [8.918, 5.715, 10.088], [5.014, 4.557, 7.573], [5.248, 0.855, 10.959], [10.426, 5.354, 6.443], [1.465, 5.712, 5.991], [10.306, 4.934, 9.651], [2.142, 9.338, 9.202], [2.702, 5.34, 8.269], [0.106, 3.398, 10.056], [10.083, 3.88, 5.886], [10.409, 2.052, 12.258], [9.359, 0.531, 8.613], [7.016, 2.098, 5.763], [4.957, 0.007, 5.865], [5.346, 5.989, 5.315], [6.513, 0.741, 8.233], [1.21, 9.049, 7.897], [5.143, 7.518, 5.924], [9.977, 2.309, 6.232], [6.002, 10.059, 11.59], [10.352, 8.846, 14.675], [2.548, 7.505, 15.564], [9.336, 6.486, 5.947], [7.905, 10.429, 8.252], [3.857, 0.313, 10.376], [2.366, 6.455, 7.142], [0.948, 1.643, 5.897], [7.502, 5.216, 17.045], [6.131, 1.294, 9.69], [7.331, 5.355, 7.012], [1.76, 9.71, 13.137], [8.602, 1.874, 5.423], [3.973, 3.587, 9.805], [1.222, 7.476, 7.687], [6.362, 3.542, 5.363], [3.753, 7.246, 6.788], [2.174, 0.802, 6.577], [4.176, 6.511, 11.232], [5.979, 4.816, 6.293], [10.334, 9.829, 8.172], [5.356, 10.391, 7.462], [4.13, 4.898, 8.89], [1.809, 9.721, 6.549], [2.714, 7.272, 11.194], [3.849, 3.493, 11.425], [3.577, 0.885, 5.757], [9.208, 0.86, 10.204], [4.143, 5.019, 11.988], [0.286, 9.046, 13.11], [8.545, 7.534, 8.143], [8.02, 6.434, 20.953], [8.026, 8.191, 16.759], [2.768, 7.553, 21.249], [2.894, 7.838, 18.767], [2.783, 5.079, 19.083], [9.77, 2.301, 21.251], [0.806, 7.514, 17.356], [8.018, 8.96, 20.761], [6.417, 2.475, 19.173], [4.518, 4.969, 22.349], [4.51, 3.713, 20.766], [6.268, 8.926, 22.712], [2.768, 2.304, 21.251], [7.674, 8.066, 10.656], [6.27, 7.552, 21.244], [4.517, 10.218, 22.347], [2.771, 6.119, 22.779], [5.234, 8.523, 16.904], [5.762, 4.962, 18.828], [1.015, 8.959, 20.763], [7.945, 8.968, 18.689], [2.847, 9.347, 14.705], [3.031, 1.564, 17.348], [6.271, 6.117, 22.773], [1.016, 3.71, 20.768], [4.67, 9.259, 14.189], [7.795, 1.895, 14.529], [6.269, 2.302, 21.249], [9.769, 3.674, 22.721], [2.766, 8.926, 22.719], [6.268, 0.866, 22.776], [2.769, 0.868, 22.777], [4.518, 1.187, 20.957], [8.018, 3.71, 20.765], [4.092, 6.007, 17.079], [9.794, 7.625, 16.047], [7.983, 3.914, 18.587], [0.928, 3.992, 18.612], [4.553, 9.407, 18.589], [6.342, 7.67, 19.074], [6.373, 6.637, 15.301], [1.018, 10.215, 22.348], [8.019, 10.214, 22.346], [9.769, 0.864, 22.778], [7.323, 3.874, 14.476], [6.304, 10.237, 19.17], [7.732, 2.488, 17.056], [9.828, 1.424, 17.14], [4.973, 0.781, 17.437], [8.019, 1.185, 20.959], [5.938, 6.56, 17.38], [6.373, 8.911, 15.02], [9.768, 8.923, 22.715], [1.122, 9.014, 18.664], [1.579, 5.186, 16.85], [8.02, 4.968, 22.346], [4.118, 3.369, 17.292], [9.768, 6.117, 22.775], [2.676, 10.919, 15.788], [1.019, 4.966, 22.352], [2.879, 2.59, 19.211], [6.268, 3.677, 22.717], [9.216, 6.06, 15.054], [1.019, 1.183, 20.958], [1.021, 6.432, 20.959], [2.767, 3.677, 22.723], [9.771, 7.551, 21.246], [4.51, 8.962, 20.763], [9.693, 2.511, 19.024], [4.518, 6.436, 20.958], [9.73, 8.187, 19.184], [9.557, 1.618, 15.22], [10.684, 10.175, 17.404], [9.735, 4.965, 18.55], [1.12, 2.475, 17.258], [0.97, 5.618, 10.562], [2.754, 10.402, 18.569], [7.235, 8.491, 13.285], [6.892, 10.804, 15.302], [4.166, 4.119, 18.824], [7.626, 5.366, 15.242], [0.481, 7.544, 12.514], [4.85, 2.226, 11.837], [2.461, 6.588, 17.021], [6.643, 1.181, 17.983]]}, "run_times": ["melt and quench of 2 cells with the learned potential PET-MAD, 64 runs (157 atoms): 1,964 to 4,456 s each on 4 vCPUs (AMD EPYC, Intel Xeon).", "r²SCAN relaxation, 128 runs (157 atoms): 90 to 927 s each on 16 vCPUs (AMD EPYC, Intel Xeon).", "HSE06 single point, 4 runs (157 atoms): 409 to 701 s each on 16 vCPUs (AMD EPYC)."]}